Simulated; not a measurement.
{"formula": "Ag5Mg3F12", "space_group": "P-62m", "property": "phonon spectrum", "method": {"name": "harmonic phonons by finite displacements in r²SCAN", "program": "The DFT code for the forces and phonopy 4.13 for the interpolation, with our own scripts for the force constants and sums", "known_error": "In our tests on crystals that r²SCAN makes magnetic metals, the highest optical frequency at Γ, without any longitudinal shift, was typically 4% from the measured one and at worst 19% (12 crystals), but it gave a stable ferromagnet (hcp Co) a large imaginary mode in two programs."}, "notes": ["The force constants are from frozen waves at 6 distinct wavevectors, on a superlattice that is at least 12 Å across. The softest waves were calculated again with more k-points.", "The electrons are smeared by 0.15 eV, which weakens any anomaly that comes from the Fermi surface.", "The sums over the modes are given whether or not the crystal survives to each temperature, and leave out anharmonicity, thermal expansion, the electrons' part and the spins' part.", "The k-points can move a metal's low modes far: in our tests a denser mesh raised one by half in one metal, and made a large imaginary one real in another.", "The spectrum is that of this magnetic state, and weak moments that the real metal lacks could hide an instability.", "An instability that the Fermi surface causes between the calculated wavevectors could be missed, as could a weak one to a uniform strain.", "The Debye temperature is that of a Debye spectrum with the same mean frequency, and can lie far from the usual one, which rests on the sound waves.", "The dispersion's lines are in the reciprocal axes of the conventional cell, and run from Γ up to the wave that doubles the primitive cell. A point with * is interpolated, which is least sure for the lowest branches, and can make a real mode imaginary.", "The remaining notes are on the crystal's structure and ground state.", "Without a U, r²SCAN can turn an insulating oxide or halide with moments into a metal.", "r²SCAN can give a metal moments that are too large, or that the real one lacks, and can choose the wrong order."], "caution": "Some of these results are doubtful; see the notes after them.", "structure": {"cell": {"a": 9.786, "c": 3.083}, "sites": [["Ag", "2c", "1/3", "2/3", 0], ["Ag", "3f", 0.2782, 0, 0], ["Mg", "3g", 0.6592, 0, 0.5], ["F", "3f", 0.5319, 0, 0], ["F", "3f", 0.7946, 0, 0], ["F", "6k", 0.213, 0.4459, 0.5]], "relaxed_in": "r²SCAN", "starting_structure": "a calculated one from the Alexandria database"}, "values": {"has_imaginary_modes": false, "highest_frequency_cm-1": 464, "optical_frequencies_at_gamma_cm-1": [37, 37, 40, 47, 47, 65, 65, 75, 87, 87, 87, 87, 96, 96, 109, 138, 138, 138, 141, 152, 152, 155, 163, 163, 183, 183, 194, 194, 202, 224, 242, 242, 252, 259, 259, 259, 264, 264, 277, 307, 308, 315, 315, 320, 320, 396, 396, 400, 407, 407, 408, 420, 420, 427, 440, 441, 441], "frequencies_at_zone_boundary_cm-1": {"L": [22, 32, 36, 39, 68, 70, 73, 79, 79, 83, 98, 100, 101, 108, 113, 137, 140, 148, 165, 169, 180, 189, 190, 202, 204, 206, 206, 208, 216, 222, 232, 235, 237, 239, 253, 254, 258, 260, 263, 273, 277, 278, 297, 301, 303, 359, 361, 361, 362, 363, 363, 391, 394, 397, 432, 434, 436, 461, 462, 462], "A": [26, 26, 41, 41, 70, 70, 71, 71, 81, 81, 94, 102, 102, 105, 129, 132, 146, 146, 154, 154, 196, 198, 198, 199, 201, 206, 206, 212, 212, 227, 232, 232, 240, 240, 247, 248, 248, 267, 269, 271, 271, 282, 297, 297, 307, 356, 361, 361, 364, 364, 364, 391, 396, 396, 432, 432, 437, 460, 462, 462], "M": [31, 31, 35, 35, 35, 43, 46, 52, 57, 71, 78, 80, 87, 88, 91, 98, 104, 111, 112, 129, 145, 147, 147, 156, 157, 160, 166, 177, 182, 194, 197, 212, 218, 231, 242, 254, 258, 259, 261, 268, 273, 274, 307, 308, 310, 319, 320, 323, 395, 397, 399, 407, 407, 408, 419, 420, 423, 440, 441, 442]}, "dispersion_cm-1": {"(ζ, 0, 0)": {"ζ = 0": [0, 0, 0, 37, 37, 40, 47, 47, 65, 65, 75, 87, 87, 87, 87, 96, 96, 109, 138, 138, 138, 141, 152, 152, 155, 163, 163, 183, 183, 194, 194, 202, 224, 242, 242, 252, 259, 259, 259, 264, 264, 277, 307, 308, 315, 315, 320, 320, 396, 396, 400, 407, 407, 408, 420, 420, 427, 440, 441, 441], "ζ = 1/4*": [18, 19, 36, 36, 41, 41, 43, 50, 59, 63, 70, 85, 87, 87, 92, 97, 103, 107, 124, 133, 141, 147, 151, 153, 156, 162, 164, 180, 183, 194, 196, 206, 222, 236, 242, 253, 258, 259, 260, 266, 268, 276, 307, 308, 313, 316, 321, 322, 396, 396, 399, 407, 407, 408, 420, 420, 424, 440, 441, 442], "ζ = 1/2": [31, 31, 35, 35, 35, 43, 46, 52, 57, 71, 78, 80, 87, 88, 91, 98, 104, 111, 112, 129, 145, 147, 147, 156, 157, 160, 166, 177, 182, 194, 197, 212, 218, 231, 242, 254, 258, 259, 261, 268, 273, 274, 307, 308, 310, 319, 320, 323, 395, 397, 399, 407, 407, 408, 419, 420, 423, 440, 441, 442]}, "(ζ, ζ, 0)": {"ζ = 0": [0, 0, 0, 37, 37, 40, 47, 47, 65, 65, 75, 87, 87, 87, 87, 96, 96, 109, 138, 138, 138, 141, 152, 152, 155, 163, 163, 183, 183, 194, 194, 202, 224, 242, 242, 252, 259, 259, 259, 264, 264, 277, 307, 308, 315, 315, 320, 320, 396, 396, 400, 407, 407, 408, 420, 420, 427, 440, 441, 441], "ζ = 1/3*": [32, 33, 33, 36, 36, 42, 47, 47, 61, 75, 76, 76, 88, 90, 101, 101, 102, 102, 117, 117, 142, 150, 152, 155, 155, 164, 164, 175, 187, 187, 200, 215, 215, 227, 249, 249, 258, 258, 261, 271, 271, 275, 307, 307, 310, 321, 321, 322, 395, 395, 400, 407, 407, 407, 420, 420, 423, 440, 441, 441], "ζ = 1/2": [31, 31, 35, 35, 35, 43, 46, 52, 57, 71, 78, 80, 87, 88, 91, 98, 104, 111, 112, 129, 145, 147, 147, 156, 157, 160, 166, 177, 182, 194, 197, 212, 218, 231, 242, 254, 258, 259, 261, 268, 273, 274, 307, 308, 310, 319, 320, 323, 395, 397, 399, 407, 407, 408, 419, 420, 423, 440, 441, 442]}, "(0, 0, ζ)": {"ζ = 0": [0, 0, 0, 37, 37, 40, 47, 47, 65, 65, 75, 87, 87, 87, 87, 96, 96, 109, 138, 138, 138, 141, 152, 152, 155, 163, 163, 183, 183, 194, 194, 202, 224, 242, 242, 252, 259, 259, 259, 264, 264, 277, 307, 308, 315, 315, 320, 320, 396, 396, 400, 407, 407, 408, 420, 420, 427, 440, 441, 441], "ζ = 1/4": [31, 40, 40, 42, 42, 56, 56, 73, 80, 83, 83, 87, 97, 103, 103, 123, 123, 126, 150, 150, 162, 162, 162, 177, 183, 183, 193, 210, 210, 217, 223, 223, 249, 249, 250, 251, 251, 257, 265, 281, 296, 296, 303, 303, 305, 305, 307, 317, 368, 368, 370, 405, 406, 406, 432, 432, 437, 451, 455, 455], "ζ = 1/2": [26, 26, 41, 41, 70, 70, 71, 71, 81, 81, 94, 102, 102, 105, 129, 132, 146, 146, 154, 154, 196, 198, 198, 199, 201, 206, 206, 212, 212, 227, 232, 232, 240, 240, 247, 248, 248, 267, 269, 271, 271, 282, 297, 297, 307, 356, 361, 361, 364, 364, 364, 391, 396, 396, 432, 432, 437, 460, 462, 462]}}, "density_of_states": {"bin_width_cm-1": 25, "percent_of_modes": [0, 9, 6, 7, 5, 6, 7, 4, 8, 6, 9, 4, 7, 1, 4, 4, 5, 6, 3]}, "mean_frequency_cm-1": 224, "mean_frequency_by_element_cm-1": {"Ag": 83, "Mg": 334, "F": 255}, "debye_temperature_of_the_mean_frequency_K": 429, "widest_gap_cm-1": 0, "zero_point_energy_meV_per_atom": 41.6, "vibrational_free_energy_meV_per_atom": {"50 K": 41, "100 K": 37, "200 K": 20, "298 K": -6, "600 K": -128, "1000 K": -348}, "vibrational_entropy_J_per_K_mol_atoms": {"50 K": 4.1, "100 K": 10.4, "200 K": 21.6, "298 K": 30.0, "600 K": 46.3, "1000 K": 58.8}, "isochoric_heat_capacity_J_per_K_mol_atoms": {"50 K": 6.1, "100 K": 12.5, "200 K": 19.6, "298 K": 22.2, "600 K": 24.2, "1000 K": 24.7}, "isochoric_specific_heat_at_298_K_J_per_g_K": 0.527, "mean_on_site_force_constant_N_per_m": {"Ag": 60, "Mg": 181, "F": 83}, "rms_displacement_along_one_axis_at_298_K_Å": {"Ag": 0.149, "Mg": 0.102, "F": 0.123}, "rms_displacement_along_one_axis_at_0_K_Å": {"Ag": 0.05, "Mg": 0.053, "F": 0.066}, "rms_displacement_by_axis_at_298_K_Å": {"Ag": {"c": 0.15, "perpendicular to c": 0.148}, "Mg": {"c": 0.088, "perpendicular to c": 0.108}, "F": {"c": 0.115, "perpendicular to c": 0.126}}}, "ground_state": {"method": "r²SCAN", "program": "dft", "energy_above_hull_meV_per_atom": 33, "magnetic_order": "ferromagnetic", "kind_of_order_is_decided_in_this_method": false}, "notes_on_the_results": {"notes": ["The zone's boundary is listed only where a wave doubles the cell. The softest mode there has 98% of its kinetic energy on Ag, and moves the atoms mostly perpendicular to c. Ag moves furthest.", "The spectrum has no gap wider than 6 cm⁻¹.", "It's calculated as a metal, without LO–TO splitting, so if the real crystal has a gap, the top of each band of modes may be too low.", "The forces are those of its calculated ferromagnetic order at 0 K.", "The remaining notes are on the crystal's structure and ground state.", "The magnetic order is undecided, since the lowest states are too close to rank with confidence."]}, "run_times": {"this_property": ["r²SCAN single point, 106 runs (spin-polarised): from 28 s (20 atoms, 192 k-points) to 10 min (40 atoms, 288 k-points) on 16 vCPUs (AMD EPYC), summing to 8.0 h.", "phonopy, phonon spectrum and thermal properties from given force constants (20 atoms): 2 s on 4 vCPUs (AMD EPYC).", "phonopy, phonon density of states from given force constants (20 atoms): 2 s on 4 vCPUs (AMD EPYC).", "phonopy, phonon dispersion from given force constants (20 atoms): 2 s on 4 vCPUs (AMD EPYC).", "Together these used 128 vCPU-hours."]}}